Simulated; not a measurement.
{"formula": "PbSnF4", "space_group": "P4/nmm", "property": "Bader charges", "method": {"name": "r²SCAN+rVV10, with Bader's analysis of the density", "program": "our DFT code", "known_error": "In our tests on over 100 crystals, our DFT code's and VASP's mean charges of an element differed by 0.01 e in the median, and by about 0.3 e at most, in perchlorates, where our DFT code's match a calculation with all the electrons."}, "notes": ["A Bader charge is not an oxidation state: in a salt it's usually smaller, and in an alloy it also counts how the atoms share the space.", "Our own script averages the atoms' charges, and gives any maximum of the density on a bond between two like atoms of a non-metal or metalloid to those atoms.", "The values leave out spin–orbit coupling.", "The remaining notes are on the crystal's structure and ground state.", "Without spin–orbit coupling, the gap in r²SCAN+rVV10 of a halide of Tl or Pb is typically about 10% too narrow.", "With spin–orbit coupling a gap in r²SCAN+rVV10 is usually too narrow, so it needn't be nearer the real one than the gap without."], "structure": {"origin_choice": 2, "cell": {"a": 4.263, "c": 10.314}, "sites": [["Pb", "2c", 0.25, 0.25, 0.125], ["Sn", "2c", 0.25, 0.25, 0.6267], ["F", "2a", 0.75, 0.25, 0], ["F", "2c", 0.25, 0.25, 0.829], ["F", "4f", 0.75, 0.25, 0.3078]], "relaxed_in": "r²SCAN+rVV10", "starting_structure": "a calculated one from the Materials Project"}, "values": {"mean_charges_e": {"Pb": 1.64, "Sn": 1.56, "F": -0.8}, "mean_basin_volumes_Å3": {"Pb": 19.7, "Sn": 22.4, "F": 12.9}}, "ground_state": {"method": "r²SCAN+rVV10", "program": "our DFT code", "energy_above_hull_meV_per_atom": 0, "magnetic_order": "none"}, "run_times": {"this_property": ["Our DFT code, r²SCAN+rVV10 single point with Bader charges (12 atoms, 196 k-points): 14 s on 4 vCPUs (AMD EPYC)."]}}